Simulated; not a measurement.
{"formula": "ThO2", "space_group": "Fm-3m", "property": "relaxed structure and ground state", "method": {"name": "r²SCAN", "program": "dft", "spin_orbit_shift_from": {"band gap": "r²SCAN+SOC", "formation energy": "r²SCAN+SOC"}, "in_general": "The crystal is relaxed with density functional theory in a plane-wave PAW code, using r²SCAN, a meta-GGA functional, with spin. DFT starts from a learned potential's guess (PET-MAD or PET-OMat) where that lies near the starting structure, and from the starting structure too where the guess goes far. A few collinear magnetic orders are tried wherever a moment survives, and the relaxation keeps the starting symmetry unless such an order lowers it. All this is at 0 K, for perfectly ordered crystals, without zero-point energy, spin–orbit coupling, a Hubbard U or long-range dispersion forces."}, "notes": ["Thorium has no stable isotope, so this crystal is radioactive."], "values": {"volume_Å3_per_atom": 14.65, "density_g_per_cm3": 9.98, "formation_energy_eV_per_atom": -4.194, "cohesive_energy_eV_per_atom": 8.07, "band_gap_eV": 4.91, "least_direct_gap_eV": 4.99, "formation_energy_with_spin_orbit_eV_per_atom": -4.192, "band_gap_with_spin_orbit_eV": 4.91, "magnetic_order": "none"}, "structure": {"cell": {"a": 5.602}, "sites": [["Th", "4a", 0, 0, 0], ["O", "8c", 0.25, 0.25, 0.25]], "relaxed_in": "r²SCAN", "starting_structure": "a measured one from the Crystallography Open Database", "before_relaxation": {"space_group": "Fm-3m", "cell": {"a": 5.592}, "sites": [["Th", "4a", 0, 0, 0], ["O", "8c", 0.25, 0.25, 0.25]]}}, "measured": ["Measured at an unlisted temperature: a = 5.592 Å (Hund and Dürrwächter, Zeitschrift für anorganische und allgemeine Chemie 265, 67, 1951; COD 1541590). The relaxed volume is 0.5% larger."], "notes_on_the_results": {"notes": ["Relaxed ThO₂: space group Fm-3m, 3 atoms in the primitive cell, 14.65 Å³ per atom, 9.98 g/cm³", "Neighbours: Th has 8 O at 2.43 Å [ThO₈ cube]. O has 4 Th at 2.43 Å. The shortest Th–Th distance is 3.96 Å.", "Formation energy: −4.194 eV per atom, from fcc Th (space group Fm-3m) and O₂ molecules.", "Cohesive energy: 8.07 eV per atom, from free atoms. The elements' own are Th 5.94, O 2.84. Th's measured enthalpy of sublimation is 6.2 eV (the OECD NEA's Chemical Thermodynamics). The method's error in an element's own can carry over to a compound's. The calculated values leave out spin–orbit coupling, which hardly changes the cohesive energy of this crystal. That estimate combines the change in its formation energy with those in the elements' own cohesive energies.", "Magnetism: no moments survive from a start with parallel spins.", "Band gap (r²SCAN): 4.91 eV, indirect, from a point near k = (0.52, 0.52, 0) to a point near k = (0.66, 0.66, 0). At their nearest, the two edges' k-points lie 0.22 Å⁻¹ apart. The least direct gap is 4.99 eV, at a point near k = (0.6, 0.6, 0). Here k is in the reciprocal axes of the conventional cell.", "Band gap in r²SCAN, with spin–orbit coupling: 4.91 eV, against 4.91 eV without it. With it the least direct gap is 4.98 eV.", "In r²SCAN the coupling raises the formation energy by 0.002 eV per atom, to −4.192."]}, "run_times": {"this_calculation": ["r²SCAN single point, 3 runs (3 atoms): from 3 s (6×6×6 k-mesh, spin-polarised) to 3 s (5×5×5 k-mesh) on 4 vCPUs, summing to 9 s.", "r²SCAN relaxation (3 atoms, 6×6×6 k-mesh, 4 steps): 4 s on 4 vCPUs (Intel Xeon 6975P-C).", "r²SCAN single point with band energies, 3 runs (3 atoms, 6×6×6 k-mesh): from 4 s (bands at 70 k-points) to 5 s (bands at 22 k-points) on 4 vCPUs, summing to 14 s.", "r²SCAN+SOC single point with band energies (3 atoms, 5×5×5 k-mesh, bands at 12 k-points): 5 s on 4 vCPUs (AMD EPYC).", "Together these used 2.1 vCPU-minutes."]}}